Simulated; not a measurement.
{"material": "amorphous SiO₂/largely crystalline HfO₂ with an oxide layer of 50% Ge and 50% V, at 3.6×10¹⁴ cations/cm²", "family": "thinner and thicker dipole layers between amorphous silica and largely crystalline hafnia", "design": {"dopant": "V", "codopant": "Ge", "share": 50, "cations": 4}, "added_cations_1e14_per_cm2": {"Ge": 1.81, "V": 1.81}, "method": "Learned potentials made this structure. NEP89 quenched the two films, and PET-MAD relaxed them, and then, with every mass set to 25 u, melted the middle of the stack at 5000 K, held it at 3200 K for 4.5 ps, cooled it to 1400 K in 9 ps and then to 100 K, and relaxed it. r²SCAN at 500 eV (PAW, Γ point, dipole correction) then relaxed it for up to 12 steps, towards 0.12 eV/Å. Atoms tagged 0 stayed where the potentials put them, and those tagged 2 moved as one body. The undoped stacks' and crystalline oxides' values were calculated beforehand in the DFT code, with the same PAW files. A threshold shift is the vacuum step of a blank, which is the same stack with a layer of HfO₂, less this stack's. The blank's layer has as many cations as this one. What HSE06 adds to the blank is taken from a blank with eight. No cell was tested for whether bonds still join the silica to the hafnia.", "check_against_measurements": "At this dose the method failed its check. With La, Al and Y, mean shifts from the blank were 0.165 V off, where predicting no shift gives 0.166, though the three came out in the measured order. From the stack with no layer, which wasn't the check's zero, they were 0.05 V off. The measured values were interpolated or scaled from other doses, and the other elements and quantities are unchecked at this one. No measured shift was compared for Ge. No measured shift was compared for V.", "limits": "There is no silicon channel, gate metal or fixed charge, and the layer was put at the interface by hand. The potentials have no explicit long-range electrostatics. PET-MAD's energies favour large dipoles more than r²SCAN's do, so it probably exaggerates differences between layers. The slab's free faces can set its gap. The melt's height is fixed by an assumed volume for each oxide, which the added thickness mostly repeats.", "note": "This is one small glass. Its step scatters from glass to glass by 0.6 to 1.2 V, depending on the layer, so only the mean of many is a prediction. A state's shares are as the DFT code divides it among the atoms, and another division would give other shares.", "zero_of_the_shifts": "The blank only adds HfO₂ to HfO₂, which should shift nothing, yet its vacuum step lies 0.21 ± 0.05 V from that of the stack with no layer, for an unknown cause. So the zero of these shifts is unsure by about that much, and those from the blank were mostly more negative than the measured ones. This layer's mean shift is negative from the blank and positive from the stack with no layer, so the calculation doesn't show which way it moves a threshold.", "threshold_shift_of_all_cells_V": {"mean": -0.14, "standard_error": 0.072, "cells": 121, "mean_from_the_stack_with_no_layer": 0.063}, "r2SCAN": {"vacuum_step_hafnia_less_silica_eV": 0.21, "slab_gap_eV": 2.419, "highest_filled_state_shares": {"O": 0.95, "Si": 0.0, "Hf": 0.05, "Ge": 0.0, "V": 0.0}, "lowest_empty_state_shares": {"O": 0.29, "Si": 0.01, "Hf": 0.02, "Ge": 0.0, "V": 0.68}, "threshold_shift_V": -1.439, "largest_force_left_eV_per_angstrom": 1.596, "dopants": {"Ge": {"effective_coordination_number": 4.13, "oxygen_bond_angstrom": 1.789, "share_of_its_oxygens_on_Si": 0.0, "share_of_its_oxygens_on_Hf": 0.86}, "V": {"effective_coordination_number": 3.76, "oxygen_bond_angstrom": 1.734, "share_of_its_oxygens_on_Si": 0.33, "share_of_its_oxygens_on_Hf": 0.56}}, "Si_O_Si_bridges": 44, "oxygens_on_one_Si": 7, "O_O_bonds": 0}, "structure_from_the_learned_potentials": {"cell_angstrom": [10.5, 10.5, 28.0], "elements": "O Si Si O O O Si O O O O Si O Si Si O Si Si O O O Si Si O O O O O O O O O Si O O O Si Si O O O Si O O O O Si O Si O Si O O O O Si O O Si Si O O Si Si O O Si O Si O O O Hf O O Hf O O Hf O O O Hf Hf Hf O O Hf O O Hf O O Hf O O O Hf O O O O O O Hf Hf O O O O O O O O O O O Hf Hf O O O O O O Hf Hf O O Hf O O Hf Hf Hf O O O O Hf O Hf Hf Hf O O O Ge V O Ge O O V O O O", "tags": "1101111001111010111110111011011110010100000000110000011001111100100100001221221122211221221112221111111221112112122212211121221222112222211112211111111111111", "positions_angstrom": [[1.455, 2.45, 9.493], [1.876, 8.195, 9.305], [0.545, 3.571, 8.766], [0.759, 2.785, 12.031], [10.295, 4.394, 9.938], [7.55, 2.52, 11.845], [4.702, 3.242, 13.668], [4.433, 6.752, 5.18], [5.133, 9.379, 5.676], [8.451, 9.422, 10.373], [4.869, 5.499, 9.41], [9.507, 5.532, 10.798], [7.118, 7.948, 12.206], [8.955, 9.348, 6.816], [5.316, 0.254, 12.967], [5.259, 4.156, 5.236], [0.405, 7.964, 11.774], [7.088, 9.194, 11.249], [9.803, 8.699, 12.615], [5.414, 1.666, 10.154], [8.374, 4.964, 11.826], [8.358, 6.497, 8.07], [2.74, 9.64, 11.532], [3.291, 3.867, 13.082], [4.468, 2.995, 15.224], [4.256, 7.725, 7.617], [8.806, 6.461, 9.629], [0.106, 6.351, 11.664], [6.817, 6.023, 7.993], [4.968, 1.807, 12.943], [5.982, 9.403, 10.009], [6.719, 0.002, 12.162], [5.917, 0.347, 9.336], [9.848, 2.943, 7.792], [9.446, 10.3, 8.03], [5.564, 10.159, 14.444], [4.066, 5.213, 5.614], [0.952, 1.69, 10.86], [5.896, 3.523, 7.646], [5.955, 1.586, 5.72], [10.474, 4.151, 5.503], [6.244, 3.152, 6.1], [1.408, 8.662, 7.853], [2.59, 8.597, 5.612], [10.284, 9.016, 5.891], [8.441, 7.936, 7.39], [6.872, 2.406, 10.418], [10.022, 1.054, 10.384], [6.064, 0.06, 6.334], [7.864, 3.404, 5.913], [1.165, 8.214, 6.32], [2.559, 4.74, 5.166], [1.379, 4.453, 7.669], [7.561, 1.123, 9.432], [1.928, 0.537, 11.378], [1.242, 4.994, 6.118], [0.971, 6.608, 6.149], [2.508, 6.684, 9.206], [7.553, 3.905, 12.768], [9.022, 0.16, 9.546], [4.136, 9.902, 12.263], [6.966, 3.891, 9.809], [9.262, 3.897, 6.578], [3.867, 6.323, 8.406], [3.002, 9.15, 9.988], [5.434, 0.229, 7.834], [4.122, 8.143, 6.019], [0.521, 8.345, 10.168], [6.134, 4.733, 8.707], [9.126, 5.378, 7.22], [7.634, 10.082, 6.177], [3.843, 5.244, 7.213], [4.228, 2.306, 17.12], [5.686, 7.657, 21.017], [5.684, 10.38, 20.824], [9.488, 4.827, 15.243], [9.185, 7.656, 21.016], [7.437, 5.171, 22.779], [8.308, 8.106, 13.902], [5.952, 3.524, 17.176], [9.188, 10.38, 20.824], [0.434, 2.73, 22.829], [9.185, 3.878, 22.406], [9.204, 4.931, 18.686], [7.524, 2.324, 17.536], [3.934, 5.171, 22.779], [9.183, 2.406, 21.016], [3.774, 7.222, 17.368], [3.934, 7.979, 22.831], [7.435, 2.729, 22.834], [9.11, 10.235, 18.775], [7.603, 3.724, 19.01], [9.259, 3.45, 16.924], [9.186, 9.127, 22.407], [0.436, 7.979, 22.83], [0.436, 10.422, 22.781], [8.996, 0.935, 17.195], [2.246, 4.56, 18.716], [3.725, 8.289, 15.49], [7.463, 9.04, 18.49], [7.463, 6.268, 19.161], [0.906, 0.412, 16.319], [9.128, 6.398, 14.206], [0.434, 5.172, 22.779], [2.186, 3.877, 22.405], [7.331, 7.402, 17.273], [3.994, 6.23, 19.173], [6.0, 0.973, 17.038], [7.435, 10.42, 22.781], [4.194, 1.092, 19.013], [4.065, 3.722, 18.745], [9.187, 5.131, 20.821], [2.224, 2.884, 17.299], [2.186, 10.38, 20.824], [5.686, 5.131, 20.823], [5.686, 2.406, 21.018], [7.412, 1.064, 19.212], [5.686, 3.878, 22.406], [7.435, 6.542, 21.305], [2.006, 1.777, 14.164], [0.385, 3.771, 18.853], [0.237, 1.034, 19.142], [2.186, 2.405, 21.016], [0.861, 7.827, 15.96], [3.935, 2.73, 22.832], [3.935, 1.291, 21.307], [5.772, 4.878, 18.725], [7.436, 7.979, 22.833], [2.184, 5.131, 20.822], [2.186, 9.127, 22.406], [8.886, 6.027, 16.952], [5.086, 8.897, 17.485], [0.434, 6.541, 21.304], [5.686, 9.127, 22.407], [0.434, 1.291, 21.306], [2.185, 7.657, 21.014], [3.935, 10.421, 22.782], [8.304, 3.673, 14.17], [3.59, 0.393, 16.208], [0.392, 2.022, 17.437], [9.174, 9.49, 15.093], [7.434, 1.291, 21.307], [3.935, 6.542, 21.305], [5.718, 10.376, 18.731], [1.901, 8.464, 12.289], [10.11, 8.799, 17.8], [7.013, 7.918, 15.451], [0.969, 7.485, 17.742], [4.608, 9.662, 15.838], [2.151, 5.917, 17.227], [0.091, 9.429, 16.018], [0.326, 6.422, 19.048], [5.971, 4.174, 13.127], [1.699, 3.174, 13.52], [0.741, 4.112, 14.672], [5.659, 6.26, 17.221], [2.4, 8.366, 18.213]]}, "structure_after_r2SCAN": {"cell_angstrom": [10.5, 10.5, 28.0], "elements": "O Si Si O O O Si O O O O Si O Si Si O Si Si O O O Si Si O O O O O O O O O Si O O O Si Si O O O Si O O O O Si O Si O Si O O O O Si O O Si Si O O Si Si O O Si O Si O O O Hf O O Hf O O Hf O O O Hf Hf Hf O O Hf O O Hf O O Hf O O O Hf O O O O O O Hf Hf O O O O O O O O O O O Hf Hf O O O O O O Hf Hf O O Hf O O Hf Hf Hf O O O O Hf O Hf Hf Hf O O O Ge V O Ge O O V O O O", "tags": "1101111001111010111110111011011110010100000000110000011001111100100100001221221122211221221112221111111221112112122212211121221222112222211112211111111111111", "positions_angstrom": [[1.482, 2.47, 9.498], [1.902, 8.208, 9.303], [0.545, 3.571, 8.766], [0.94, 2.799, 12.082], [10.308, 4.392, 9.94], [7.666, 2.518, 11.808], [4.905, 3.156, 13.774], [4.433, 6.752, 5.18], [5.133, 9.379, 5.676], [8.543, 9.423, 10.361], [4.867, 5.498, 9.407], [9.54, 5.548, 10.792], [7.182, 8.028, 12.256], [8.955, 9.348, 6.816], [5.444, 0.201, 12.915], [5.259, 4.156, 5.236], [0.452, 7.973, 11.777], [7.164, 9.191, 11.199], [9.829, 8.675, 12.621], [5.464, 1.661, 10.131], [8.444, 4.966, 11.833], [8.358, 6.497, 8.07], [2.804, 9.636, 11.533], [3.473, 3.823, 13.269], [4.867, 2.859, 15.325], [4.256, 7.725, 7.617], [8.828, 6.471, 9.624], [0.155, 6.363, 11.646], [6.817, 6.023, 7.993], [5.023, 1.734, 12.982], [6.074, 9.351, 9.925], [6.77, 0.086, 11.954], [5.971, 0.332, 9.328], [9.848, 2.943, 7.792], [9.446, 10.3, 8.03], [5.988, 9.996, 14.244], [4.066, 5.213, 5.614], [1.029, 1.716, 10.891], [5.896, 3.523, 7.646], [5.955, 1.586, 5.72], [10.474, 4.151, 5.503], [6.244, 3.152, 6.1], [1.408, 8.662, 7.853], [2.59, 8.597, 5.612], [10.284, 9.016, 5.891], [8.441, 7.936, 7.39], [6.92, 2.403, 10.415], [10.087, 1.075, 10.406], [6.064, 0.06, 6.334], [7.864, 3.404, 5.913], [1.165, 8.214, 6.32], [2.559, 4.74, 5.166], [1.379, 4.453, 7.669], [7.617, 1.129, 9.416], [2.002, 0.542, 11.386], [1.242, 4.994, 6.118], [0.971, 6.608, 6.149], [2.509, 6.688, 9.204], [7.706, 3.865, 12.79], [9.085, 0.182, 9.555], [4.213, 9.867, 12.258], [6.974, 3.893, 9.806], [9.262, 3.897, 6.578], [3.867, 6.323, 8.406], [3.042, 9.149, 9.98], [5.434, 0.229, 7.834], [4.122, 8.143, 6.019], [0.56, 8.375, 10.179], [6.134, 4.733, 8.707], [9.126, 5.378, 7.22], [7.634, 10.082, 6.177], [3.843, 5.244, 7.213], [4.928, 2.054, 17.199], [6.424, 7.47, 21.038], [6.423, 10.193, 20.844], [9.65, 4.853, 15.223], [9.924, 7.47, 21.036], [8.176, 4.984, 22.799], [8.383, 8.228, 14.0], [6.63, 3.296, 17.176], [9.926, 10.193, 20.844], [1.173, 2.543, 22.849], [9.924, 3.691, 22.426], [9.899, 4.778, 18.682], [8.241, 2.145, 17.529], [4.673, 4.984, 22.799], [9.922, 2.219, 21.036], [4.453, 7.007, 17.469], [4.673, 7.792, 22.851], [8.173, 2.542, 22.854], [9.856, 10.093, 18.804], [8.312, 3.57, 18.987], [9.888, 3.364, 16.766], [9.925, 8.94, 22.428], [1.174, 7.792, 22.85], [1.175, 10.235, 22.801], [9.717, 0.768, 17.178], [2.913, 4.296, 18.762], [4.506, 8.008, 15.568], [8.191, 8.884, 18.628], [8.119, 6.141, 19.179], [1.59, 0.073, 16.306], [8.777, 6.407, 14.39], [1.173, 4.985, 22.799], [2.924, 3.69, 22.425], [7.908, 7.318, 17.413], [4.747, 6.04, 19.216], [6.786, 0.744, 17.066], [8.174, 10.233, 22.801], [4.937, 0.917, 19.056], [4.766, 3.532, 18.781], [9.926, 4.944, 20.841], [2.936, 2.609, 17.397], [2.925, 10.193, 20.844], [6.424, 4.944, 20.843], [6.424, 2.219, 21.038], [8.177, 0.912, 19.23], [6.424, 3.691, 22.426], [8.173, 6.355, 21.325], [1.706, 2.281, 14.72], [1.017, 3.558, 18.764], [0.979, 0.866, 19.092], [2.924, 2.218, 21.036], [1.434, 7.507, 15.948], [4.674, 2.543, 22.852], [4.674, 1.104, 21.327], [6.463, 4.674, 18.734], [8.174, 7.792, 22.853], [2.923, 4.944, 20.842], [2.924, 8.94, 22.426], [9.456, 5.968, 16.997], [5.753, 8.598, 17.756], [1.173, 6.354, 21.325], [6.425, 8.94, 22.428], [1.172, 1.104, 21.326], [2.924, 7.47, 21.034], [4.674, 10.234, 22.802], [8.555, 3.6, 14.124], [4.49, 0.071, 16.339], [1.116, 1.772, 17.326], [9.711, 9.159, 15.218], [8.173, 1.104, 21.327], [4.673, 6.355, 21.325], [6.451, 10.188, 18.768], [1.945, 8.472, 12.288], [10.782, 8.583, 17.834], [7.236, 8.372, 15.742], [1.629, 7.226, 17.727], [5.491, 9.315, 15.842], [2.847, 5.658, 17.289], [0.693, 9.128, 16.056], [0.997, 6.208, 19.065], [6.134, 4.096, 13.181], [1.768, 3.444, 13.58], [0.892, 4.779, 14.289], [6.37, 6.03, 17.188], [3.023, 8.146, 18.199]]}, "run_times": ["melt and quench of 2 cells with the learned potential PET-MAD, 64 runs (157 atoms): 1,964 to 4,456 s each on 4 vCPUs (AMD EPYC, Intel Xeon).", "r²SCAN relaxation, 128 runs (157 atoms): 90 to 927 s each on 16 vCPUs (AMD EPYC, Intel Xeon).", "HSE06 single point, 4 runs (157 atoms): 409 to 701 s each on 16 vCPUs (AMD EPYC)."]}